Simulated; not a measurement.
{"formula": "Ba2Pd6SnAs", "space_group": "R-3m", "property": "Mössbauer parameters", "of": {"nucleus": "119Sn"}, "method": {"name": "r²SCAN", "program": "dft", "known_error": "In our tests its isomer shifts missed 27 measured ones by 0.12 mm/s on average, and its splittings were typically a quarter off, and too large for tin(II)."}, "notes": ["The parameters are for atoms at rest. Velocities are for the γ ray of 23.87 keV. The splitting has the sign of eQVzz, for the excited level's tabulated quadrupole moment Q of −132 mb (Stone, IAEA, INDC(NDS)-0833, 2021).", "The isomer shift is against CaSnO₃ or SnO₂, from the density at the nucleus by a straight line that is fitted to the measured shifts of 27 sites. How well it ranks similar crystals hasn't been tested.", "Spin–orbit coupling is left out, which can move the gradients at and beside Sn. In our tests it moved some heavy elements' by next to nothing, and Bi's in Bi₂Se₃ by over half."], "structure": {"cell": {"a": 6.74, "c": 17.533}, "sites": [["Ba", "6c", 0, 0, 0.2831], ["Pd", "18h", 0.1377, 0.8623, 0.1181], ["Sn", "3a", 0, 0, 0], ["As", "3b", 0, 0, 0.5]], "relaxed_in": "r²SCAN", "starting_structure": "a calculated one from the Alexandria database"}, "values": {"sites": {"Sn": {"isomer_shift_mm_per_s": 1.58, "quadrupole_splitting_mm_per_s": 1.87, "Vzz_1e21_V_per_m2": -22.6, "asymmetry": 0, "Vzz_axis": "along c"}}}, "ground_state": {"method": "r²SCAN", "program": "dft", "energy_above_hull_meV_per_atom": 33, "magnetic_order": "none"}, "notes_on_the_results": {"notes": ["By Löwdin's projections, Sn's valence shell holds 1.30 s and 2.86 p electrons, of which the p orbital along the axis of Vzz holds 1.10 electrons, and the two across it 0.88 each on average. These counts move charge from anions to cations, so they compare only between sites with like neighbours, and to about 0.03 electron. In our tests such counts followed large changes of a gradient, but not always those of about 10%. In a few test crystals an s electron was worth about +3.6 mm/s of shift, and a p electron −0.4."]}, "run_times": {"this_property": ["r²SCAN single point with electric field gradients, 2 runs (10 atoms): 14 s (1,024 k-points) and 20 s (12×12×12 k-mesh) on 16 vCPUs (AMD EPYC).", "r²SCAN single point (10 atoms, 432 k-points): 29 s on 4 vCPUs (AMD EPYC).", "Together these used 11 vCPU-minutes."]}}